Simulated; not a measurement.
{"formula": "Mg2HfZrN4", "space_group": "P2/m", "property": "effective masses", "method": {"name": "r²SCAN without spin–orbit coupling or phonons, as the bare bands' conductivity masses, averaged over each edge's carriers at 300 K", "program": "The DFT code and BoltzTraP2 26.3.1", "known_error": "In our tests against HSE06 with spin–orbit coupling, r²SCAN's mean masses were 8% off for the electrons of 12 semiconductors and 13% off for the holes of nine, which were mostly too light."}, "notes": ["A carrier's mass is the harmonic mean over directions.", "The distance to the next band is the least at one k-point, among the states within 0.1 eV of the edge.", "Coordinates of k are in the reciprocal axes of the conventional cell.", "The remaining notes are on the crystal's structure and ground state.", "The gap in r²SCAN is typically 20 to 30% too narrow, by our tests."], "caution": "Some of these results are doubtful; see the notes after them.", "values": {"electron_mass_mₑ": 0.39, "electron_masses_by_direction_mₑ": {"along b": 0.37, "at 4° from the normal to the ab plane": 0.38, "at 4° from a": 0.42}, "electron_density_of_states_mass_mₑ": 0.92, "effective_density_of_conduction_states_at_300_K_per_cm3": 2.2e+19, "conduction_bottom_at": "Γ", "distance_to_the_next_conduction_band_eV": 0.0, "hole_mass_mₑ": 0.87, "hole_masses_by_direction_mₑ": {"along c": 0.85, "along b": 0.86, "normal to the bc plane": 0.9}, "hole_density_of_states_mass_mₑ": 2.0, "effective_density_of_valence_states_at_300_K_per_cm3": 7.2e+19, "valence_top_at": "Γ", "distance_to_the_next_valence_band_eV": 0.0}, "structure": {"cell": {"a": 5.445, "b": 3.197, "c": 5.538, "beta": 109.82}, "sites": [["Mg", "1a", 0, 0, 0], ["Mg", "1f", 0, 0.5, 0.5], ["Hf", "1e", 0.5, 0.5, 0], ["Zr", "1g", 0.5, 0, 0.5], ["N", "2m", 0.2625, 0, 0.7561], ["N", "2n", 0.2623, 0.5, 0.2521]], "relaxed_in": "r²SCAN", "starting_structure": "a calculated one from the Alexandria database"}, "ground_state": {"method": "r²SCAN", "program": "dft", "energy_above_hull_meV_per_atom": 13, "magnetic_order": "none"}, "notes_on_the_results": {"notes": ["Two bands meet at the valence top.", "With spin–orbit coupling the conduction bottom is at the zone-boundary point k = (0.5, 0.5, −0.5), so the electrons' masses may differ from these."]}, "run_times": {"this_property": ["r²SCAN single point with band energies, 3 runs (8 atoms, 96 k-points): from 13 s (bands at 172 k-points) to 19 s (bands at 287 k-points) on 4 vCPUs (AMD EPYC), summing to 50 s.", "r²SCAN single point with band energies, 2 runs (8 atoms, 96 k-points, bands at 320 k-points): 7 to 14 s each on 16 vCPUs (AMD EPYC).", "BoltzTraP2, band interpolation and Boltzmann transport (8 atoms, 5 bands, 684 irreducible k-points): 21 s on 4 vCPUs (AMD EPYC).", "Together these used 10 vCPU-minutes."]}}